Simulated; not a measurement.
{"material": "amorphous Al₂SiO₅", "defect": "W in place of Al", "method": "These results are calculated by density functional theory, in the hybrid HSE06 unless a key names another functional. The film is modelled by 6 periodic cells, with no surface, which were chosen from 8 for a low energy, a wide gap and few dangling bonds. First the learned potential PET-MAD-S 1.6 quenched them from the melt at about 70 K/ps, with springs to keep hot anions from pairing. r²SCAN then aged each by keeping whichever of over 100 local disturbances lowered it, and r²SCAN+rVV10 relaxed it to zero stress. Plain r²SCAN then relaxed its atoms once more. Each site is a random Al atom of a cell. The film only relaxes about the defect, and isn't melted or annealed with it, so an impurity that was there during growth may be bonded otherwise. Our plane-wave PAW DFT code relaxed each charge at fixed volume and spin, first in r²SCAN (500 eV) from distorted starts and from the neighbouring charges' structures, and then in HSE06 (450 eV) from the best of those, at the k-point (¼, ¼, ¼), with Γ too for the band edges. Spin–orbit coupling and zero-point motion are left out. Charged cells have Kumagai and Oba's correction, and vertical levels that of Gake et al., both in our own code, with the film's dielectric constants from perturbation theory in r²SCAN, at Γ in one to three of its cells.", "known_error": "In our tests, mostly on vacancies, H and main-group guests in oxides and nitrides, a site's thermodynamic level in HSE06 moved by 0.05 eV in VASP at the same structures (root mean square), by 0.2 in a cell four times as large, and by 0.2 with 60% more starts, which moved a mean of six sites by 0.1. Most hardly moved, and a few by 1 eV or more. Those starts moved HSE06's vertical levels by 0.4 eV, and formation energies in both HSE06 and r²SCAN by 0.2, apart from two sites in Si₃N₄. Where we compared them, HSE06's gaps of such cells lay from about 1.5 eV under measured ones (SiO₂ and AlN) to about 1 over (Nb₂O₅), so whether a level near an edge is in a real film's gap isn't settled.", "check_against_measurements": "In HSE06, eleven vertical levels in amorphous oxides were 0.9 eV from measured absorption, photoemission and detrapping energies (root mean square), which misses our bar of 0.6, though an absorption also has the attraction that these leave out. The error in a change was 1.2 eV, against 2.1 for predicting none. HSE06's thermodynamic levels in two silicate glasses failed against redox potentials in melts: under 80% of pairs were in order, and changes were worse than predicting none. A melt compensates each charge and these cells don't, and the errors follow the defect's charge, by about 1 eV for each unit.", "warnings": ["Some of these results are doubtful; see the notes after them."], "definitions": "A level is the Fermi level at which two relaxed charges are equal in energy, whatever barrier lies between them. A vertical level keeps the atoms of its first charge, and has no attraction between electron and hole. Each method's edges are its own highest filled and lowest empty levels of the same cell with nothing added. They can be tail states, and they and the film's own traps can lie on the miscoordinated atoms that a fast quench leaves. U is the level at which a charge gains an electron less that at which it loses one. It is given only at sites where every carrier is on or beside the defect, and the spin on the W changes in both steps with no bond between anions made or broken, so its mean needn't be the difference of the mean levels. A carrier counts as spread if under about half of it lies in a sphere of 15 atoms' volume. So small a cell can't hold a shallow, hydrogen-like state. A state with no unpaired electron is spin-restricted. Each method has its own state of each charge, which is the lowest that it found, except that one with a spread carrier has to be 0.7 eV lower to count, and one with a carrier trapped elsewhere 0.5 eV. Charges that weren't tried can be lower, as the film itself can trap further carriers. A bond is any contact within 0.45 Å of the covalent radii's sum that no third atom bridges at over 80°. Formation energies have the Fermi level at the method's own valence edge, and exchange atoms with bcc W and fcc Al. They leave out what the glass itself gained, where undoing the defect shows a gain. If the W held all the change, its formal valence would be the charge plus 3.", "charges_tried": ["+2", "+1", "0", "−1"], "charges_left_out_as_too_large_for_the_cell": ["+3"], "sites": 6, "levels": [{"charges": "+2/+1", "above_valence_edge_in_hse06_ev": {"mean": 2.5, "standard_deviation": 0.26, "sites": 6}, "below_conduction_edge_in_hse06_ev": {"mean": 3.24, "standard_deviation": 0.32, "sites": 6}, "above_valence_edge_by_site_in_hse06_ev": [2.46, 2.39, 2.14, 2.94, 2.6, 2.44], "above_valence_edge_in_r2scan_ev": {"mean": 1.72, "standard_deviation": 0.28, "sites": 6}}, {"charges": "+1/0", "above_valence_edge_in_hse06_ev": {"mean": 3.73, "standard_deviation": 0.36, "sites": 6}, "below_conduction_edge_in_hse06_ev": {"mean": 2.01, "standard_deviation": 0.4, "sites": 6}, "above_valence_edge_by_site_in_hse06_ev": [3.73, 3.67, 3.33, 4.39, 3.53, 3.73], "above_valence_edge_in_r2scan_ev": {"mean": 2.85, "standard_deviation": 0.3, "sites": 6}}, {"charges": "0/−1", "above_valence_edge_in_hse06_ev": {"mean": 4.47, "standard_deviation": 0.32, "sites": 6}, "below_conduction_edge_in_hse06_ev": {"mean": 1.27, "standard_deviation": 0.25, "sites": 6}, "above_valence_edge_by_site_in_hse06_ev": [4.6, 4.26, 4.84, 4.39, 4.74, 3.99], "above_valence_edge_in_r2scan_ev": {"mean": 3.6, "standard_deviation": 0.39, "sites": 6}}], "vertical_levels": [{"from_charge": "+2", "to_charge": "+1", "above_valence_edge_in_hse06_ev": {"mean": 3.94, "standard_deviation": 0.34, "sites": 6}, "below_conduction_edge_in_hse06_ev": {"mean": 1.8, "standard_deviation": 0.37, "sites": 6}, "above_valence_edge_by_site_in_hse06_ev": [3.88, 3.8, 3.62, 4.59, 3.97, 3.77]}, {"from_charge": "+1", "to_charge": "+2", "above_valence_edge_in_hse06_ev": {"mean": 1.04, "standard_deviation": 0.31, "sites": 6}, "below_conduction_edge_in_hse06_ev": {"mean": 4.7, "standard_deviation": 0.36, "sites": 6}, "above_valence_edge_by_site_in_hse06_ev": [0.98, 0.92, 0.63, 1.52, 1.29, 0.92]}, {"from_charge": "+1", "to_charge": "0", "above_valence_edge_in_hse06_ev": {"mean": 5.28, "standard_deviation": 0.23, "sites": 5}, "below_conduction_edge_in_hse06_ev": {"mean": 0.46, "standard_deviation": 0.31, "sites": 5}, "above_valence_edge_by_site_in_hse06_ev": [5.28, 5.21, 5.03, null, 5.66, 5.21], "notes_on_hse06": ["At 1 of the 6 sites there is no value, as a carrier lay away from the defect, the orbital nearest the gap wasn't the defect's, the changed state wasn't found on it, or a calculation failed. The mean leaves such sites out."]}, {"from_charge": "0", "to_charge": "+1", "above_valence_edge_in_hse06_ev": {"mean": 1.82, "standard_deviation": 0.18, "sites": 6}, "below_conduction_edge_in_hse06_ev": {"mean": 3.92, "standard_deviation": 0.23, "sites": 6}, "above_valence_edge_by_site_in_hse06_ev": [1.92, 1.76, 1.85, 1.77, 1.54, 2.08]}, {"from_charge": "0", "to_charge": "−1", "above_valence_edge_in_hse06_ev": {"mean": 6.15, "standard_deviation": 0.2, "sites": 6}, "below_conduction_edge_in_hse06_ev": {"mean": -0.42, "standard_deviation": 0.26, "sites": 6}, "above_valence_edge_by_site_in_hse06_ev": [6.05, 6.36, 6.21, 5.93, 5.96, 6.41], "notes_on_hse06": ["At all 6 sites it lies within the conduction band."]}, {"from_charge": "−1", "to_charge": "0", "above_valence_edge_in_hse06_ev": {"mean": 2.97, "standard_deviation": 0.45, "sites": 6}, "below_conduction_edge_in_hse06_ev": {"mean": 2.77, "standard_deviation": 0.41, "sites": 6}, "above_valence_edge_by_site_in_hse06_ev": [2.75, 2.77, 3.35, 2.87, 3.65, 2.43]}], "u_by_charge_in_hse06_ev": {"+1": {"mean": 1.24, "standard_deviation": 0.17, "sites": 6}, "0": {"mean": 0.74, "standard_deviation": 0.57, "sites": 6}}, "states_in_hse06": [{"charge": "+2", "sites_by_where_its_carriers_lie": {"on or beside the defect": 6}, "sites_where_it_is_the_lowest_of_the_charges_tried_somewhere_in_the_gap": 6, "sites_by_unpaired_electrons": {"1": 6}, "sites_by_element_with_most_spin": {"W": 6}, "spin_on_the_added_W_where_the_state_has_unpaired_electrons": {"mean": 0.76, "standard_deviation": 0.01, "sites": 6}, "bonds_of_the_added_W": {"O": {"mean_number": 5.3, "mean_length_angstrom": 1.96}}, "formation_energy_in_r2scan_ev": {"mean": 1.57, "standard_deviation": 0.62, "sites": 6}}, {"charge": "+1", "sites_by_where_its_carriers_lie": {"on or beside the defect": 6}, "sites_where_it_is_the_lowest_of_the_charges_tried_somewhere_in_the_gap": 6, "sites_by_unpaired_electrons": {"2": 6}, "sites_by_element_with_most_spin": {"W": 6}, "spin_on_the_added_W_where_the_state_has_unpaired_electrons": {"mean": 1.52, "standard_deviation": 0.02, "sites": 6}, "bonds_of_the_added_W": {"O": {"mean_number": 5.5, "mean_length_angstrom": 2.04}}, "formation_energy_in_r2scan_ev": {"mean": 3.29, "standard_deviation": 0.43, "sites": 6}}, {"charge": "0", "sites_by_where_its_carriers_lie": {"on or beside the defect": 6}, "sites_where_it_is_the_lowest_of_the_charges_tried_somewhere_in_the_gap": 6, "sites_by_unpaired_electrons": {"3": 4, "1": 2}, "sites_by_element_with_most_spin": {"W": 6}, "spin_on_the_added_W_where_the_state_has_unpaired_electrons": {"mean": 1.8, "standard_deviation": 0.77, "sites": 6}, "bonds_of_the_added_W": {"O": {"mean_number": 5.2, "mean_length_angstrom": 2.07}, "Si": {"mean_number": 0.3, "mean_length_angstrom": 2.54}}, "formation_energy_in_r2scan_ev": {"mean": 6.14, "standard_deviation": 0.48, "sites": 6}}, {"charge": "−1", "sites_by_where_its_carriers_lie": {"on or beside the defect": 6}, "sites_where_it_is_the_lowest_of_the_charges_tried_somewhere_in_the_gap": 6, "sites_by_unpaired_electrons": {"2": 3, "0": 2, "4": 1}, "sites_by_element_with_most_spin": {"W": 4}, "spin_on_the_added_W_where_the_state_has_unpaired_electrons": {"mean": 1.96, "standard_deviation": 0.76, "sites": 4}, "bonds_of_the_added_W": {"O": {"mean_number": 5.0, "mean_length_angstrom": 2.11}, "Si": {"mean_number": 0.7, "mean_length_angstrom": 2.51}}, "formation_energy_in_r2scan_ev": {"mean": 9.74, "standard_deviation": 0.64, "sites": 6}}], "film": {"cells": 6, "atoms_in_a_cell": {"Al": 28, "O": 70, "Si": 14}, "atoms_of_all_its_cells_by_number_of_bonds_in_r2scan": {"Al": {"4": 94, "5": 68, "6": 6}, "O": {"2": 172, "3": 244, "4": 4}, "Si": {"4": 80, "5": 4}}, "density_in_r2scan_rvv10_g_per_cm3": 2.79, "static_dielectric_constant_in_r2scan": 6.5, "electronic_dielectric_constant_in_r2scan": 2.54, "gap_in_hse06_ev": 5.74, "gap_in_r2scan_ev": 4.6, "cells_found_to_trap_one_hole_stably_with_nothing_added_in_hse06": "6 of 6", "level_of_that_hole_above_valence_edge_in_hse06_ev": {"mean": 0.53, "standard_deviation": 0.25, "sites": 6}, "cells_found_to_trap_one_electron_stably_with_nothing_added_in_hse06": "3 of 6"}, "notes_on_the_results": {"warnings": ["HSE06 often shares a hole between two O in silica, as at five of our six sites of Al there, where spin resonance finds it on one."]}, "run_times": ["a batch of r²SCAN relaxations in our DFT code, 135 runs (112 atoms): 14 to 794 s each on 16 vCPUs (AMD EPYC, Intel Xeon).", "a batch of r²SCAN single points in our DFT code, 6 runs (112 atoms): 9 to 12 s each on 16 vCPUs (AMD EPYC).", "a batch of HSE06 relaxations in our DFT code, 41 runs (112 atoms): 54 to 787 s each on 16 vCPUs (AMD EPYC).", "a batch of HSE06 single points in our DFT code, 12 runs (112 atoms): 20 to 1,139 s each on 16 vCPUs (AMD EPYC)."]}